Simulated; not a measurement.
{"formula": "Mn2Pd3Zn", "space_group": "P2/m", "property": "magnetic ground state among collinear orders", "method": {"name": "r²SCAN", "program": "dft", "known_error": "On metals of V to Ni other than oxides and halides in our tests, it told rightly whether a magnet has a net moment or is an antiferromagnet in 82 of 96, made strong magnets' net moments 14% too large on average, and gave moments to 13 of 22 that have no magnetic order. Its competing phases and elements may have used any of our builds. Put on one zero, their energies agreed within 0.13 meV per atom in nine of ten, but about one magnetic run in fifty ended in another state."}, "notes": ["The moments are spins alone, and a site's is that within a sphere whose radius is about 0.4 of its atom's shortest bond.", "Plain r²SCAN's moments in the antiferromagnetic metals that we tested were about right where the measured ones are large, but 1 to 2 μB too high where those are about 2 μB or less. Plain r²SCAN also gives moments, small or large, to many metals that have no magnetic order.", "r²SCAN's large moments on Mn made several metals' volumes over 5% too large in our tests."], "caution": "Some of these results are doubtful; see the notes after them.", "values": {"magnetic_order": "antiferromagnetic", "kind_of_order_is_decided_in_this_method": true, "net_moment_μB_per_formula_unit": 0.0, "site_moments_μB": {"Mn": [4.11, -4.11]}, "list_of_orders": [{"order": "the ground state's order (spins opposed in all of the Mn–Mn pairs at 2.87 Å, half at 3.15 Å and all at 4.61 Å)", "energy_meV_per_magnetic_atom": -109}, {"order": "spins opposed in all of the Mn–Mn pairs at 2.87 Å, half at 3.15 Å and none at 4.61 Å", "energy_meV_per_magnetic_atom": -81}, {"order": "spins opposed in all of the Mn–Mn pairs at 2.87 Å, none at 3.15 Å and none at 4.61 Å", "energy_meV_per_magnetic_atom": -68}, {"order": "spins opposed in all of the Mn–Mn pairs at 2.87 Å, all at 3.15 Å and all at 4.61 Å", "energy_meV_per_magnetic_atom": -66}, {"order": "parallel spins", "energy_meV_per_magnetic_atom": 0}]}, "structure": {"cell": {"a": 4.547, "b": 2.866, "c": 6.73, "beta": 98.05}, "sites": [["Mn", "2m", 0.1584, 0, 0.3395], ["Pd", "1b", 0, 0.5, 0], ["Pd", "2n", 0.3468, 0.5, 0.6731], ["Zn", "1d", 0.5, 0, 0]], "relaxed_in": "r²SCAN", "starting_structure": "a calculated one from the Alexandria database"}, "ground_state": {"method": "r²SCAN", "program": "dft", "energy_above_hull_meV_per_atom": 12}, "notes_on_the_results": {"notes": ["By their coarse meshes of k-points, the list's energies can be several meV off.", "The crystal's relaxation began in space group Cmmm with 6 atoms in the primitive cell, and didn't keep that symmetry.", "Spins are opposed in all of the Mn–Mn pairs at 2.76 Å and in all at 2.87 Å. The spins form alternating (1 1 −2) layers, 2.0 Å apart.", "This is the lowest state found from 25 collinear starts. The list's distances and energies, per Mn, are from rougher runs with fewer k-points, on one structure from earlier in the search, far from the final one. With the two compared states relaxed and with the full k-points, this state lies 105 meV per Mn below parallel spins. The list leaves out further states, from −8.5 up."]}}